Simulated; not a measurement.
{"material": "amorphous Ta₅₂Ba₁₉Ti₁₇Nb₁₂ oxide", "nominal_atomic_percent": {"Ba": 6.07, "Nb": 3.83, "O": 68.05, "Ta": 16.61, "Ti": 5.43}, "how_its_cells_were_made": "The learned potential PET-MAD-S 1.6 cooled 6 melts of about 98 atoms (starting temperature 3800 to 4300 K) at 83 to 95 K/ps, with its pressure corrected to DFT's, to 45% of their starting temperature, and then to 300 K in a few ps. VASP, in r²SCAN+rVV10 without spin, then relaxed each glass's atoms and volume at 0 K. Springs kept the hot anions from pairing. So fast a quench leaves more disorder than a real glass has, and the composition may really crystallise or unmix.", "cell": "Number 4 of 6. One cell's values scatter about the glass's.", "atoms_in_the_cell": {"Ba": 6, "Nb": 4, "O": 66, "Ta": 16, "Ti": 5}, "structure": {"method": "A learned potential's quench, last relaxed in r²SCAN+rVV10 by our DFT code.", "cubic_cell_side_angstrom": 11.277, "positions_angstrom": {"Ba": [[10.18, 3.51, 7.24], [4.29, 9.03, 7.22], [7.06, 4.49, 10.05], [4.35, 2.11, 6.49], [1.66, 2.97, 2.91], [9.67, 5.18, 3.05]], "Nb": [[4.48, 2.73, 0.82], [4.05, 10.08, 1.11], [9.68, 7.11, 10.98], [7.85, 1.08, 0.49]], "O": [[10.72, 3.11, 4.44], [3.23, 7.48, 9.2], [1.29, 10.65, 4.31], [8.61, 2.21, 2.18], [11.11, 3.72, 1.24], [10.96, 6.12, 10.08], [8.44, 7.34, 3.65], [5.94, 7.36, 5.72], [8.01, 8.29, 0.87], [10.36, 8.83, 10.49], [9.47, 3.39, 9.8], [6.15, 9.82, 5.41], [1.94, 6.45, 0.69], [4.76, 2.7, 3.05], [6.58, 4.48, 2.9], [3.24, 6.29, 6.68], [2.27, 7.98, 5.24], [2.7, 1.56, 9.16], [10.26, 7.36, 1.63], [4.23, 0.79, 0.77], [5.72, 9.63, 0.56], [0.54, 0.06, 10.36], [11.06, 0.91, 7.09], [4.72, 3.13, 10.35], [3.16, 4.47, 4.59], [0.92, 4.81, 6.35], [6.9, 0.46, 2.22], [1.26, 8.6, 2.84], [4.44, 10.35, 3.03], [7.87, 10.59, 10.87], [7.6, 9.54, 3.46], [7.96, 0.57, 7.24], [3.29, 10.3, 10.52], [1.97, 1.88, 5.36], [1.41, 5.81, 3.34], [3.38, 5.22, 10.18], [4.04, 6.55, 3.1], [0.95, 3.78, 9.69], [7.19, 1.59, 10.01], [11.2, 6.91, 5.11], [8.67, 9.22, 6.32], [2.47, 2.44, 0.3], [5.43, 7.16, 10.83], [0.03, 9.75, 6.38], [2.79, 11.04, 6.88], [5.57, 5.95, 8.11], [1.95, 10.95, 1.42], [8.21, 6.51, 6.03], [7.56, 4.22, 7.45], [6.48, 2.63, 1.0], [8.08, 2.85, 4.48], [6.12, 1.21, 4.53], [3.35, 3.96, 8.03], [8.08, 7.19, 9.87], [5.64, 4.58, 5.26], [9.62, 1.09, 0.11], [10.37, 9.39, 3.72], [9.11, 5.34, 0.38], [9.47, 10.67, 8.8], [3.46, 8.3, 1.12], [10.2, 10.12, 1.37], [5.43, 0.38, 8.22], [3.95, 4.43, 1.59], [9.45, 0.4, 5.07], [6.54, 9.39, 8.99], [11.08, 0.95, 2.8]], "Ta": [[2.31, 0.61, 10.71], [9.6, 10.84, 6.87], [6.76, 2.56, 3.11], [0.49, 10.48, 2.49], [9.11, 8.66, 2.4], [1.32, 0.33, 6.01], [7.53, 8.21, 5.19], [4.68, 4.83, 3.43], [9.64, 1.8, 3.84], [6.65, 5.53, 6.53], [1.9, 5.87, 5.32], [6.11, 10.77, 3.79], [6.76, 8.44, 10.63], [10.69, 4.27, 10.82], [7.07, 0.06, 8.84], [0.55, 8.6, 4.9]], "Ti": [[10.11, 10.64, 10.55], [3.44, 6.93, 10.88], [2.28, 7.06, 2.32], [2.72, 3.42, 9.67], [3.76, 5.77, 8.3]]}}, "density": {"method": "The volume that VASP's r²SCAN+rVV10 gave after the learned potential's quench.", "known_error": "It was 4% from the measured density (root mean square) in 45 oxide glasses and dense films.", "g_per_cm3": 6.24}, "thermal_conductivity": {"method": "Calculated by the harmonic theory of Allen and Feldman, in r²SCAN+rVV10 without spin, by our plane-wave PAW DFT code. That relaxed the cell's atoms again at its volume, to 0.003 eV/Å, and found its force constants by perturbation theory, at 500 eV and Γ. They were interpolated to 4×4×4 wavevectors, with the long-ranged forces of the Born charges. A mode's diffusivity sums its couplings to the others by the heat flux, and we gave that sum's delta function a Gaussian's standard deviation of 1.1 meV, which is four spacings of the lower half of the modes. The modes have Bose–Einstein statistics, and the structure is frozen at every temperature. Anharmonicity, the long free paths of sound waves, any electrons' heat and a film's interfaces are left out.", "known_error": "It usually reads low, and it failed its check on films. For about 55 bulk oxide glasses at room temperature, it gave a median 0.8 of the measured value, and 0.65 to 1.1 for eight in ten. About a quarter of those were measured as diffusivities, which we multiplied by our own heat capacities. For 19 oxide and nitride films the median was 0.8 too, but that range was 0.5 to 1.6, and it predicted the changes between one laboratory's films no better than assuming none. In–Zn and In–Ga–Zn oxides read 0.45 to 0.75, and no oxide of Hf or Zr could be checked. Other temperatures are nearly unchecked, and the cold values can be much lower still, as Si₃N₄'s was at 100 K.", "at_300_k_w_per_m_k": 0.579, "along_x_y_and_z_at_300_k_w_per_m_k": [0.572, 0.625, 0.541], "by_temperature_w_per_m_k": {"100 K": 0.312, "150 K": 0.412, "200 K": 0.485, "250 K": 0.539, "300 K": 0.579, "400 K": 0.631, "500 K": 0.661, "600 K": 0.68}}, "dielectric_response": {"method": "Perturbation theory in r²SCAN+rVV10 by our DFT code, on a shifted 2×2×2 mesh, with the ions' part from the harmonic modes at Γ. One soft mode can dominate that part in a cell.", "known_error": "These weren't themselves checked against measurements. In 356 oxide cells both constants were a median 2% above those of a method in VASP, whose static constant erred by about 25% against measured oxides. That one was 1.6 to 1.8 times too high for five of nine films with much La or Zr, and only 0.4 to 0.6 of the four highest measured constants, those of Nb₂O₅, SrTa₂O₆, LaLuO₃ and a bismuth borate.", "electronic_dielectric_constant": 4.04, "static_dielectric_constant": 18.3, "mean_born_charges_e": {"Ba": 2.95, "Nb": 5.66, "O": -2.32, "Ta": 5.47, "Ti": 5.04}}, "run_times": ["r²SCAN+rVV10 relaxation, perturbation theory with a field and Allen–Feldman sums in our DFT code (97 atoms): 587 s on 16 vCPUs (AMD EPYC)."]}